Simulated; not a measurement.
{"formula": "K8Rh3O8", "space_group": "C2/m", "property": "plasma frequency and Fermi velocity", "method": {"name": "r²SCAN", "program": "The DFT code and BoltzTraP2 26.3.1", "known_error": "In our tests on 28 metals, its plasma frequencies missed the measured ones by 13% in the median and were mostly too high, most of all in the magnets Fe and FeSn, at 1.7 and 2.6 times the measured."}, "notes": ["BoltzTraP2 interpolated the bands from 414 irreducible k-points. The sums over the Fermi surface are at 300 K, without spin–orbit coupling. The plasma frequency is Drude's, unscreened. All electrons are taken to have one mean free path λ, which isn't calculated. Correlations that make electrons heavier are left out.", "These are the figures of the magnetic order that is given, and can change much with that order.", "The remaining notes are on the crystal's structure and ground state.", "Without a U, r²SCAN can turn an insulating oxide or halide with moments into a metal.", "r²SCAN can give a metal moments that are too large, or that the real one lacks, and can choose the wrong order."], "caution": "Some of these results are doubtful; see the notes after them.", "values": {"plasma_frequency_eV": 0.45, "rms_fermi_velocity_1e5_m_per_s": 0.48, "resistivity_times_mean_free_path_1e-16_ohm_m2": 123, "lowest_plasma_frequency_eV": 0.07, "highest_plasma_frequency_eV": 0.76, "resistivity_times_mean_free_path_along_best_axis_1e-16_ohm_m2": 44.8, "resistivity_times_mean_free_path_along_worst_axis_1e-16_ohm_m2": null, "spin_polarisation_of_current_percent": 100}, "structure": {"cell": {"a": 19.46, "b": 5.436, "c": 7.775, "beta": 106.3}, "sites": [["K", "4i", 0.1008, 0, 0.4619], ["K", "4i", 0.1643, 0, 0.9557], ["K", "4i", 0.3053, 0, 0.7183], ["K", "4i", 0.4775, 0, 0.2518], ["Rh", "2a", 0, 0, 0], ["Rh", "4i", 0.311, 0, 0.2972], ["O", "4i", 0.0243, 0, 0.7873], ["O", "4i", 0.2229, 0, 0.3312], ["O", "4i", 0.3233, 0, 0.0746], ["O", "4i", 0.3917, 0, 0.4889]], "relaxed_in": "r²SCAN", "starting_structure": "a calculated one from the Alexandria database"}, "ground_state": {"method": "r²SCAN", "program": "dft", "energy_above_hull_meV_per_atom": 60, "magnetic_order": "ferromagnetic", "kind_of_order_is_decided_in_this_method": false}, "notes_on_the_results": {"notes": ["The plasma frequency is 0.76 eV along b, 0.18 at 27° from c and 0.07 at 20° from [101], with a root mean square of 0.45.", "The resistivity times λ is 44.8 × 10⁻¹⁶ Ω m² along b, 569 at 23° from c and 3200 at 16° from [101], with a harmonic mean of 123. A product of over 999 isn't given as a value, since it is only rough, and the k-mesh's noise can make it far too low.", "The mean plasma frequency is 0.45 eV for the majority spin and 0.00 eV for the minority spin, which add in squares. In these sums the two spins have 0.70 and 0.00 states per eV and atom. With one relaxation time, the current's spin polarisation is 100%, in favour of the majority spin.", "A plasma frequency under 0.2 eV may be mostly the k-mesh's noise.", "The remaining notes are on the crystal's structure and ground state.", "The magnetic order is undecided, since the lowest states are too close to rank with confidence.", "The ground state leaves out spin–orbit coupling, which is strong on Rh, and can change or remove the moments, and with them the order and any gap."]}, "run_times": {"this_property": ["r²SCAN single point with band energies, 5 runs (19 atoms, 240 k-points, spin-polarised): from 57 s (bands at 58 k-points) to 1.7 min (bands at 320 k-points) on 16 vCPUs (Intel Xeon), summing to 6.4 min.", "BoltzTraP2, band interpolation and Boltzmann transport, 3 runs (19 atoms, 10 bands): from 3 s (58 irreducible k-points) to 3 s (414 irreducible k-points) on 4 vCPUs (Intel Xeon), summing to 9 s.", "Together these used 1.7 vCPU-hours."]}}